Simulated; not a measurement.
{"material": "perovskite SrSnO₃, as a (001) film at −3% biaxial strain", "wanted": "its permittivity, soft modes and gap, as a capacitor's dielectric", "series": ["perovskite SrMO₃, as a (001) film at −3% biaxial strain: M changes", "perovskite ASnO₃, as a (001) film at −3% biaxial strain: A changes", "perovskite SrSnO₃, as a (001) film under biaxial strain: the strain changes"], "method": "Plane-wave PAW DFT in VASP 6.6.1 (a patched build, r10), at 0 K and without spin, in a neutral periodic cell, Sr₄Sn₄O₁₂. It has a cutoff of 600 eV, mostly the GW potentials, a correction for Pulay stress, and 16 k-points, moved a quarter of a step off Γ. The learned potential PET-MAD searched for distortions from 34 shaken starts, in 2 orientations, and PBEsol relaxed its lowest 2 minima and went on from the lowest. Each functional relaxed the atoms and the lattice itself, and went on downhill wherever a vibration at Γ was unstable, alone or with a strain, whose stiffness was taken from the learned potential. So only distortions with this cell's period were tried. The film is a bulk cell with no surfaces, which can stretch and shear out of its plane. Its strain is counted from the stress-free cell's lattice in the same functional, made cubic at its own volume, and is positive in tension. Force constants are by central differences: along all 57 directions in PBEsol, and along the soft and polar ones (11 in r²SCAN+rVV10 and 11 in the LDA) in the others, with PBEsol's between the rest. Optical permittivities and Born charges are by perturbation theory, which VASP doesn't have for meta-GGAs. So each permittivity that is labelled r²SCAN+rVV10 has that functional's structure and forces, but PBEsol's optical part and Born charges on that structure. For fields of 1 MV/cm, the atoms are relaxed at fixed strain under the field's forces on their zero-field Born charges, with the symmetry that the field leaves. Gaps are on a finer mesh through Γ. A hybrid's is for the r²SCAN+rVV10 structure, as PBEsol's gap there plus the hybrid's change from it on a coarse mesh. The dielectric-dependent hybrid is PBE0 with its share of exact exchange set to 1 over PBEsol's mean optical permittivity there.", "definitions": "Permittivities are relative and at fixed strain, for one domain with classical ions at 0 K, and have no part from moving walls, hopping defects or carriers. a, b and c are the conventional axes of the ideal perovskite structure, as this cell deforms them. Where it shears them, values along a, b and c are along the three perpendicular directions that lie nearest to them. A mean is a third of the trace. A numerical range is for every force constant being 0.1 eV/Å² stiffer or softer, and a permittivity is given as over a value where a direction that carries a dipole is too flat to resolve. The permittivity between two fields is the change in electric displacement over the change in field, each applied to the relaxed cell. An axis's soft mode is the lowest transverse vibration that gives at least a tenth of the ions' permittivity along it, or else the one that gives most. Where several give about a tenth, a slight change in the forces can change which that is. Even with no strain, a film's plane can split equal vibrations, and so their share. A negative frequency is an imaginary one. A polar distortion is one that allows a polarisation which the ions on their ideal sites wouldn't, and may be only a dopant's off-centring. Shifts are from the nearest ideal sites, less the anions' mean shift. Their polarisation has no part from the electrons, and includes that of the atoms that move around a dopant or vacancy, which isn't ferroelectricity. Space groups hold within 0.012 Å, and coordinations are Hoppe's effective ones. A cell's framework is the bonds of the cations on Sn's sites, up to 1.3 times each one's mean length. The cell counts as its phase while it keeps most of the ideal framework's bonds, gains few others, and keeps roughly its shape, so it may be tilted, distorted, or rebuilt around a dopant.", "known_errors": ["Against measurements, where the first method is judged by marks that were set beforehand. In these checks alone, a cell with any polar distortion counts as having a 1/ε of 0, since none of the measured crystals is ferroelectric.", "1/ε of zirconates, hafnates, scandates and like perovskites at room temperature, in r²SCAN+rVV10, PBEsol and the LDA: 22 values are off by a mean 10%, 13% and 11%, or with signs −2.5%, −8% and −2.3% (mark 20%). That passes.", "1/ε between undoped oxides or their axes, in r²SCAN+rVV10, PBEsol and the LDA: 20 changes are off by 23%, 24% and 26% of their mean size (mark 50%); the sign is right in 20, 20 and 20 of 20 (mark 80%). That passes. Scored again afterwards, with each polar cell's own permittivity: 20 changes are off by 24%, 26% and 26% of their mean size; the sign is right in 20, 19 and 20 of 20.", "Anatase's soft mode under strain, with no measurement on strained rutile, in r²SCAN+rVV10, PBEsol and the LDA: 3 changes are off by 113%, 121% and 62% of their mean size (mark 50%); the sign is right in 3, 3 and 3 of 3 (mark 100%). That misses.", "The permittivity in a field has no check against measurements for such oxides.", "Undoped oxides' soft modes at room temperature, in r²SCAN+rVV10, PBEsol and the LDA: 11 values are off by a mean 17%, 27% and 15%, or with signs −14%, −27% and −9% (mark 15%). That misses.", "Lattice constants from rutile to RuO₂, IrO₂ and SnO₂, in r²SCAN+rVV10, PBEsol and the LDA: 6 changes are off by 10%, 17% and 16% of their mean size (mark 20%); the sign is right in 6, 6 and 6 of 6 (mark 100%). That passes.", "Undoped oxides' lattice constants at room temperature, in r²SCAN+rVV10, PBEsol and the LDA: 12 values are off by a mean 0.2%, 0.3% and 1.2%, or with signs −0.2%, −0.3% and −1.2% (mark 0.5%). That passes.", "Undoped oxides' optical permittivity, which for the first method is PBEsol's on its structure, in r²SCAN+rVV10, PBEsol and the LDA: 7 values are off by a mean 15%, 16% and 15%, or with signs 15%, 16% and 15% (mark 10%). That misses.", "Undoped oxides' gaps, mostly optical ones, in HSE06, the dielectric-dependent hybrid, r²SCAN+rVV10, PBEsol and the LDA: 18 values are off by a mean 8%, 6%, 29%, 42% and 40%, or with signs −2.6%, 3.0%, −29%, −42% and −40% (mark 10%); 11 changes are off by 38%, 20%, 38%, 48% and 43% of their mean size (mark 50%); the sign is right in 10, 11, 10, 9 and 10 of 11 (mark 80%). That passes.", "A ferroelectric cell's permittivity is that of one frozen domain. So a dopant or strain that makes it more polar can lower it here, and yet raise it at room temperature, by bringing the Curie point nearer. No such permittivity has a check against measurements.", "A finer k-mesh moved a soft mode's force constant by up to 0.1 eV/Å² in rutile, anatase and SrTiO₃, which is about 3% of a permittivity of 100, and 30% of one of 1,000. Equivalent axes can differ by as much. Four cases were repeated whole on finer meshes, which moved their gaps by under 1%.", "In the first 63 repeats in Quantum ESPRESSO, with other potentials, PBEsol's 1/ε differed by a median 3%. Soft crystals differed more: KTaO₃'s permittivity was about 330 here and 2,500 there, and BaO's 109 and 75.", "The learned potential slightly favours polar forms. Of the first 135 cells that were searched again from another seed, two ended lower, by 1 and 4 meV per formula unit. "], "doubts": ["Some of these results are doubtful; see the notes after them."], "static_permittivity_normal_to_the_film": {"r²SCAN+rVV10": 16.4, "PBEsol": 17.8, "LDA": 16.6}, "static_permittivity_along_a_b_c": {"r²SCAN+rVV10": [14.8, 14.8, 16.4], "PBEsol": [17.1, 17.1, 17.8], "LDA": [16.1, 16.1, 16.6]}, "mean_static_permittivity": {"r²SCAN+rVV10": 15.4, "PBEsol": 17.3, "LDA": 16.3}, "optical_permittivity_along_a_b_c": {"PBEsol on the r²SCAN+rVV10 structure": [4.3, 4.3, 4.44], "PBEsol": [4.35, 4.35, 4.49], "LDA": [4.24, 4.24, 4.4]}, "normal to the film": {"static_permittivity's_numerical_range": {"r²SCAN+rVV10": [16.3, 16.6], "PBEsol": [17.7, 18.0], "LDA": [16.5, 16.8]}, "permittivity_between_fields_of_±1_MV_per_cm": {"r²SCAN+rVV10": 16.4, "PBEsol": 17.9, "LDA": 16.6}, "polarisation_gained_in_each_field_uC_per_cm2": {"r²SCAN+rVV10": [1.37, 1.37], "PBEsol": [1.5, 1.5], "LDA": [1.38, 1.38]}, "energy_stored_in_each_field_J_per_cm3": {"r²SCAN+rVV10": [0.68, 0.68], "PBEsol": [0.75, 0.75], "LDA": [0.69, 0.69]}}, "soft_mode_along_a_b_c_per_cm": {"r²SCAN+rVV10": [147, 147, 264], "PBEsol": [135, 135, 248], "LDA": [141, 141, 260]}, "its_share_of_the_ions'_permittivity": {"r²SCAN+rVV10": [0.4, 0.4, 0.84], "PBEsol": [0.45, 0.45, 0.86], "LDA": [0.42, 0.42, 0.87]}, "the_cell's_lowest_and_highest_optical_vibration_per_cm": {"PBEsol": [24, 763]}, "gap_eV": {"r²SCAN+rVV10": 2.99, "PBEsol": 2.23, "LDA": 2.52, "HSE06": 3.99, "dielectric-dependent hybrid": 4.54}, "dielectric-dependent_hybrid's_share_of_exact_exchange": 0.23, "space_group": {"r²SCAN+rVV10": "I4/mcm", "PBEsol": "I4/mcm", "LDA": "I4/mcm"}, "a_b_c_A": {"r²SCAN+rVV10": [3.916, 3.916, 4.17], "PBEsol": [3.923, 3.923, 4.18], "LDA": [3.886, 3.886, 4.142]}, "angles_deg": {"r²SCAN+rVV10": [90.0, 90.0, 90.0], "PBEsol": [90.0, 90.0, 90.0], "LDA": [90.0, 90.0, 90.0]}, "volume_per_formula_unit_A3": {"r²SCAN+rVV10": 63.96, "PBEsol": 64.33, "LDA": 62.54}, "mean_polar_shift_of_Sn_along_a_b_c_A": {"r²SCAN+rVV10": [0.0, 0.0, 0.0], "PBEsol": [0.0, 0.0, 0.0], "LDA": [0.0, 0.0, 0.0]}, "mean_angle_at_the_anions_that_join_octahedra_deg": {"r²SCAN+rVV10": 162.0, "PBEsol": 161.1, "LDA": 160.9}, "as_a_film": {"normal_along_a_b_c": [0.0, 0.0, 1.0], "mean_stress_in_the_plane_GPa": {"r²SCAN+rVV10": -6.8, "PBEsol": -5.9, "LDA": -6.3}, "energy_over_the_stress-free_cell_meV_per_formula_unit": {"r²SCAN+rVV10": 91.0, "PBEsol": 101.7, "LDA": 102.7}}, "what_explains_them_in_r²SCAN+rVV10": {"by_element": {"Sr": {"mean_bond_A": 2.68, "shortest_bond_A": 2.562, "coordination": 8.9, "largest_shift_A": 0.0, "mean_PBEsol_born_charge_along_a_b_c_e": [2.44, 2.44, 2.76]}, "Sn": {"mean_bond_A": 2.034, "shortest_bond_A": 2.014, "coordination": 5.9, "largest_shift_A": 0.0, "mean_PBEsol_born_charge_along_a_b_c_e": [4.18, 4.18, 4.37]}, "O": {"largest_shift_A": 0.47, "mean_PBEsol_born_charge_along_a_b_c_e": [-2.21, -2.21, -2.38]}}, "framework's_bonds": {"ideal": 24, "lost": 0, "new": 0}, "valence_edge": {"over_the_mean_potential_at_the_oxygen_cores_eV": 121.73, "elements'_shares": {"O": 0.93}}, "conduction_edge": {"over_the_mean_potential_at_the_oxygen_cores_eV": 124.72, "elements'_shares": {"Sn": 0.52, "O": 0.44}}}, "changes": {"from": "perovskite SrSnO₃, as a (001) film at 0% biaxial strain", "1000 over the static permittivity normal to the film": {"r²SCAN+rVV10": -2.0, "PBEsol": -4.0, "LDA": -3.6, "methods_agree_on_the_sign": "yes"}, "1000 over the mean static permittivity": {"r²SCAN+rVV10": 2.8, "PBEsol": -0.5, "LDA": -0.7, "methods_agree_on_the_sign": "no"}, "the permittivity between fields of ±1 MV/cm normal to the film": {"r²SCAN+rVV10": 0.6, "PBEsol": 1.3, "LDA": 1.0, "methods_agree_on_the_sign": "yes"}, "the gap, in eV": {"r²SCAN+rVV10": 0.32, "PBEsol": 0.23, "LDA": 0.26, "HSE06": 0.36, "dielectric-dependent hybrid": 0.4, "methods_agree_on_the_sign": "yes"}}, "r²SCAN+rVV10_structure": {"cell_A": [[3.916, 3.916, 0.0], [3.916, -3.916, 0.0], [0.0, 0.0, -8.34]], "fractional_positions": {"Sr": "0.0000 0.0000 0.5000; 0.0000 0.0000 0.0000; 0.5000 0.5000 0.5000; 0.5000 0.5000 0.0000", "Sn": "0.0000 0.5000 0.7500; 0.0000 0.5000 0.2500; 0.5000 0.0000 0.7500; 0.5000 0.0000 0.2500", "O": "0.0000 0.5000 0.5000; 0.0000 0.5000 0.0000; 0.1901 0.1901 0.7500; 0.5000 0.0000 0.5000; 0.3099 0.3099 0.2500; 0.5000 0.0000 0.0000; 0.3099 0.6901 0.7500; 0.1901 0.8099 0.2500; 0.6901 0.3099 0.7500; 0.8099 0.8099 0.7500; 0.8099 0.1901 0.2500; 0.6901 0.6901 0.2500"}}, "notes_on_the_results": {"doubts": ["In PBEsol a vibration is so flat that the space group, and the directions of any tilts or polarisation, aren't settled."]}, "run_times": ["a search with the learned potential PET-MAD, 2 runs (20 atoms): 63 to 81 s each on 16 vCPUs (Intel Xeon).", "PBEsol relaxation in VASP, 5 runs (20 atoms): 85 to 254 s each on 16 vCPUs (AMD EPYC, Intel Xeon).", "PBEsol forces on displaced atoms in VASP, 3 runs (20 atoms): 468 to 1,072 s each on 16 vCPUs (AMD EPYC, Intel Xeon).", "r²SCAN+rVV10 relaxation in VASP, 2 runs (20 atoms): 648 to 838 s each on 16 vCPUs (AMD EPYC, Intel Xeon).", "PBEsol permittivity and Born charges by perturbation theory in VASP, 3 runs (20 atoms): 1,847 to 2,349 s each on 16 vCPUs (AMD EPYC).", "r²SCAN+rVV10 forces on displaced atoms in VASP, 5 runs (20 atoms): 706 to 982 s each on 16 vCPUs (AMD EPYC, Intel Xeon).", "r²SCAN+rVV10 relaxation under constant forces in VASP (20 atoms): 592 s on 16 vCPUs (AMD EPYC).", "r²SCAN+rVV10 levels on a fine mesh in VASP (20 atoms): 373 s on 16 vCPUs (AMD EPYC).", "PBEsol relaxation under constant forces in VASP (20 atoms): 144 s on 16 vCPUs (AMD EPYC).", "PBEsol levels on a fine mesh in VASP, 3 runs (20 atoms): 169 to 277 s each on 16 vCPUs (AMD EPYC).", "LDA relaxation in VASP, 2 runs (20 atoms): 202 to 261 s each on 16 vCPUs (AMD EPYC).", "LDA forces on displaced atoms in VASP, 3 runs (20 atoms): 197 to 669 s each on 16 vCPUs (AMD EPYC, Intel Xeon).", "LDA permittivity and Born charges by perturbation theory in VASP (20 atoms): 890 s on 16 vCPUs (AMD EPYC).", "LDA relaxation under constant forces in VASP (20 atoms): 152 s on 16 vCPUs (AMD EPYC).", "LDA levels on a fine mesh in VASP (20 atoms): 153 s on 16 vCPUs (AMD EPYC).", "HSE06 single point in VASP, 2 runs (20 atoms): 437 to 765 s each on 32 vCPUs (AMD EPYC, Intel Xeon).", "dielectric-dependent hybrid single point in VASP (20 atoms): 608 s on 32 vCPUs (AMD EPYC)."]}